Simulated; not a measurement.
{"formula": "BaGaSnH", "space_group": "P3m1", "property": "point defect", "of": {"defect": "K on Ba's site"}, "method": {"name": "r²SCAN supercell at one k-point, searched from several starting structures in PBEsol, corrected for its size, and set against HSE06's band edges", "program": "VASP 6.6.1, with our DFT code for the band edges and the permittivity, and pydefect 0.10.1 for the correction", "known_error": "Twenty-four acceptors' levels were 0.26 eV from measured ones on average, and mostly too deep; formation energies were 0.5 eV off for Schottky and Frenkel pairs, nearly all in halides, and a like calculation of neutral oxygen vacancies was 0.8 eV off."}, "notes": ["Only the nearest neighbours are listed, so longer bonds may be left out.", "The remaining notes are on the crystal's structure and ground state.", "With spin–orbit coupling a gap in r²SCAN is usually too narrow, so it needn't be nearer the real one than the gap without."], "caution": "Some of these results are doubtful; see the notes after them.", "structure": {"cell": {"a": 4.561, "c": 5.387}, "sites": [["Ba", "1a", 0, 0, 0], ["Ga", "1b", "1/3", "2/3", 0.4172], ["Sn", "1c", "2/3", "1/3", 0.5419], ["H", "1b", "1/3", "2/3", 0.0985]], "relaxed_in": "r²SCAN", "starting_structure": "a calculated one from the Materials Project"}, "values": {"host_band_gap_eV": 0.82, "stable_charges": [0, -1], "transition_levels": [{"charges": "0/-1", "above_valence_band_eV": 0.01, "below_conduction_band_eV": 0.81, "kind": "shallow acceptor"}], "formation_energy_with_fermi_level_at_valence_band_top_eV": {"+1": 1.53, "0": 0.94, "-1": 0.95}, "formation_energy_with_fermi_level_in_mid_gap_eV": 0.54, "growth_for_these_energies": {"chemical_potentials_from_elements_at_0_K_eV": {"K": -0.38, "Ba": -1.36}, "in_equilibrium_with": ["solid BaSn₂ from the Materials Project", "solid BaGa₄ from the Materials Project", "solid KSn from the Materials Project", "solid BaGaSn (structure by analogy)"]}}, "ground_state": {"method": "r²SCAN", "program": "our DFT code", "energy_above_hull_meV_per_atom": 0, "magnetic_order": "none"}, "notes_on_the_results": {"notes": ["Charges from +1 to −1 were calculated, in a supercell of 48 atoms whose images lie 10.6 Å apart. There, at one mean-value k-point, away from Γ, VASP relaxed ten defect structures with PBEsol, and then, with r²SCAN, the best at each charge that the defect held. A relaxation stops, often at its first step in the second functional, once it is predicted to gain under 4 meV more in the first or 8 meV in the second, and that gain is counted. One that runs out of steps may have up to 50 meV left. The size correction (after Kumagai and Oba) uses a static permittivity of 16 to 22 by axis. Across a direct gap of only 0.55 eV that permittivity may be too large, and so the correction too small.", "Aligned by the mean electrostatic potential, HSE06's valence-band top lies 0.12 eV below r²SCAN's, and its conduction-band bottom 0.20 eV above r²SCAN's, whose gap is 0.50 eV with the supercell's settings. These values leave out spin–orbit coupling, which narrows the ground state's gap by 0.13 eV. Unless it is said below, a deep level stays put while those edges move, so its depth changes by that edge's shift.", "The level (0/−1) is shallow: no deeper state of its hole was found by a search that began in PBEsol, and a hydrogen-like model with a calculated band mass of 0.22 free-electron masses binds it by under 0.01 eV. No positive state was found to be stable in the gap (though the crossing (+1/−1) lies only 0.29 eV inside the valence band).", "At a charge of −1, it has 3 H at 2.70 Å and 3 Sn at 3.59 Å, where Ba had 3 H at 2.69 Å and 3 Sn at 3.61 Å.", "At a charge of +1 it or the atoms near it can rearrange, but the best such structure that was found misses being stable by 0.59 eV where it comes nearest: it has 3 H at 2.45 to 2.87 Å and 3 Sn at 3.51 to 3.69 Å, where Ba had 3 H at 2.69 Å and 3 Sn at 3.61 Å, and one H atom has moved 4.0 Å off its site, and two H have formed a bond of 0.78 Å.", "By these energies the crystal can't form from H₂ at 1000 K and 1 bar (−0.71 eV for H), so the growth that needs the least of that gas is taken, whether or not it is the best.", "The remaining notes are on the crystal's structure and ground state.", "At its size, the gap in r²SCAN is typically 20 to 40% too narrow, by our tests, and can be under half the real one."]}, "run_times": {"this_property": ["Our DFT code, r²SCAN single point (4 atoms, 5×5×5 k-mesh): 6 s on 4 vCPUs (Intel Xeon).", "Our DFT code, HSE06 single point (4 atoms, 144 k-points): 18 s on 16 vCPUs (Intel Xeon).", "Our DFT code, r²SCAN single point with band energies (4 atoms, 243 k-points, bands at 4 k-points): 8 s on 4 vCPUs (Intel Xeon).", "Our DFT code, r²SCAN DFPT Γ-point phonons, permittivity and Born charges with their ground state (4 atoms, 448 k-points, 1,183-point k-mesh for the density and further k-points of its own for the field's response): 34 s on 16 vCPUs (AMD EPYC).", "pydefect, finite-size charge corrections, 10 runs: 2 to 3 s each on 4 vCPUs (Intel Xeon), summing to 21 s.", "Its runs, timed or not, include those on the perfect crystal, and any on an element, but not those behind its hull of competing phases."]}}